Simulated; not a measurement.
{"formula": "Pt8Zn2Ge", "space_group": "C2/m", "property": "electric field gradients and quadrupole couplings", "method": {"name": "r²SCAN", "program": "dft", "known_error": "These runs use's own PAW data, which differ from the ground state's."}, "notes": ["The gradients are for atoms at rest. Vzz is the tensor's principal value of largest size. A coupling is the size of eQVzz/h, for the isotope's tabulated quadrupole moment Q (Stone, IAEA, INDC(NDS)-0833, 2021). A site's number counts its element's sites in the structure's order.", "Spin–orbit coupling is left out, which can move the gradients at and beside Pt. In our tests it moved some heavy elements' by next to nothing, and Bi's in Bi₂Se₃ by over half."], "caution": "Some of these results are doubtful; see the notes after them.", "values": {"sites": {"Pt1": {"Vzz_1e21_V_per_m2": 5.03, "asymmetry": 0.7, "Vzz_axis": "at 24° to its shortest bond (to Ge)"}, "Pt2": {"Vzz_1e21_V_per_m2": 1.93, "asymmetry": 0.03, "Vzz_axis": "along c"}, "Pt3": {"Vzz_1e21_V_per_m2": 8.37, "asymmetry": 0.6, "Vzz_axis": "at 43° to its shortest bond (to Zn)"}, "Pt4": {"Vzz_1e21_V_per_m2": 8.36, "asymmetry": 0.76, "Vzz_axis": "at 45° to its shortest bond (to Zn)"}, "Zn": {"Vzz_1e21_V_per_m2": -3.07, "asymmetry": 0.28, "isotope": "67Zn", "quadrupole_coupling_size_MHz": 9.07, "highest_NQR_line_MHz": 2.68}, "Ge": {"Vzz_1e21_V_per_m2": -8.52, "asymmetry": 0.29, "isotope": "73Ge", "quadrupole_coupling_size_MHz": 40.4, "highest_NQR_line_MHz": 6.69}}}, "structure": {"cell": {"a": 14.011, "b": 4.104, "c": 5.885, "beta": 102.15}, "sites": [["Pt", "4i", 0.0917, 0, 0.4451], ["Pt", "4i", 0.1685, 0, 0.9223], ["Pt", "4i", 0.341, 0, 0.7774], ["Pt", "4i", 0.4612, 0, 0.2577], ["Zn", "4i", 0.2805, 0, 0.3407], ["Ge", "2a", 0, 0, 0]], "relaxed_in": "r²SCAN", "starting_structure": "a calculated one from the Alexandria database"}, "ground_state": {"method": "r²SCAN", "program": "dft", "energy_above_hull_meV_per_atom": 93, "magnetic_order": "none"}, "notes_on_the_results": {"notes": ["At Pt2, a coarser mesh of k-points changes the gradient by 7%.", "By Löwdin's projections in the DFT code, Pt1's d orbitals hold 9.09 electrons, and dxy + dx²−y² − (dxz + dyz)/2 − dz² is −0.03, with z along the axis of Vzz; Pt3's d orbitals hold 9.15 electrons, and dxy + dx²−y² − (dxz + dyz)/2 − dz² is −0.13, with z along the axis of Vzz; Pt4's d orbitals hold 9.08 electrons, and dxy + dx²−y² − (dxz + dyz)/2 − dz² is −0.05, with z along the axis of Vzz. These counts move charge from anions to cations, so they compare only between sites with like neighbours, and to about 0.03 electron. A positive imbalance makes Vzz more positive, but uneven p orbitals, which aren't counted, often outweigh it.", "The gradient at Pt1, Pt2, Pt3 and Pt4 is what is left of large parts that cancel.", "At Zn and Ge, a coarser mesh of k-points may change the gradient by up to a quarter, or by 0.04 × 10²¹ V/m² where it is small.", "We haven't compared a gradient at Pt1, Pt2, Pt3 and Pt4 with measurement, so the known error doesn't cover it."]}, "run_times": {"this_property": ["r²SCAN single point with electric field gradients (11 atoms, 1,280 k-points): 1.9 min on 16 vCPUs (Intel Xeon).", "r²SCAN single point with electric field gradients on a coarser k-mesh as a check (11 atoms, 576 k-points): 83 s on 4 vCPUs (Intel Xeon).", "r²SCAN single point (11 atoms, 576 k-points): 15 s on 16 vCPUs (AMD EPYC).", "Together these used 39 vCPU-minutes."]}}